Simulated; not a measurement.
{"subject": "A step of wet etching: the Si–O bond of Si(CH₃)₂(OH)–OSi(OH)₃, attacked in water by H₂PO₄⁻, with 3 further water molecules", "context": "The cluster is a free molecule that stands for one site of a low-k organosilicate, with no lattice to hold it. The etchant is met in hot phosphoric acid. Clusters and etchants are crossed systematically, so this needn't be a workable etch, and one step's rate isn't a film's etch rate.", "cluster_smiles": "C[Si:1](C)(O)[O:2][Si](O)(O)O", "etchant_smiles": "[O-:3]P(O)(O)=O", "numbered_atoms": "1 is the centre, 2 leaves it, and 3 or an atom like it attacks. Protons on N, O, S and halogens are free to move, so the names are of the starting forms.", "total_charge": -1, "method": {"search": "A learned potential (OrbMol-v2), with a correction for the solvent that we fitted to DFT, searched at random for the complexes, intermediates and saddles, with protons passing directly or by way of the other molecules. It kept only paths on which the named etchant breaks the named bond, though a water may bind the centre too, and which leave the cluster's other bonds whole. So an attack by another of the molecules, on another bond or on a capping group may be faster. Most of that search ran on a quicker network that we taught to copy the potential, which then refined the lowest. All structures are closed shells, so no path by way of radicals, or of the solid's own electrons and holes, was searched.", "structures_and_vibrations": "B3LYP-D4 in PySCF, in a C-PCM continuum of water with SMD's radii (but at least 2 Å for metals), then converged the lowest candidates, followed each saddle downhill to both its ends by relaxations in short steps, and gave the vibrations, by differences of its forces. Its basis is def2-SVP on H to F, and def2-TZVP on heavier atoms without the main groups' f functions, with diffuse functions on N, chalcogens and halogens. Every structure, vibration and energy here is from DFT or beyond. ", "energies": "Final energies are single points by PySCF, in the def2-TZVPD basis with density fitting, in SMD's continuum of water at 25 °C, with SMD18's radii for Br and I and at least 2 Å for each metal. Elements past Kr have def2's scalar-relativistic core potentials, and there is no other relativity, no spin–orbit coupling and no counterpoise correction. The second continuum is C-PCM, with 1.2 times the van der Waals radii (1.32 Å for H, and at least 2.4 Å for metals) and no surface tensions. The values in a vacuum are on the same structures. There most ions with two or more negative charges don't bind their last electrons, which only the basis holds in. CCSD(T) is a composite estimate of its basis limit in a vacuum, with ωB97M-V's solvation energy added: Hartree–Fock in quadruple zeta, MP2's correlation extrapolated from triple and quadruple zeta (both by PySCF), and Psi4's DLPNO-CCSD(T) less its local MP2 in triple zeta, with its normal cut-offs, but for a tight one on pairs and looser ones on triples. The bases are jun-cc-pV(n+d)Z for H, B to F and Al to Cl, cc-pwCVnZ for the d block, and aug-cc-pwCVnZ less its highest diffuse shell for the heavier p block, with core potentials from Cu on. The d block's outer cores and the heavier p block's d shells are correlated, and other cores are frozen. On 14 small reactions of ours, the local approximation was 0.014 eV (0.6% of their mean size) from canonical CCSD(T) on average, and at most 0.04 eV (3%), and bound every complex a little too weakly.", "charges_and_bond_orders": "Charges, Wiberg's bond orders (both in intrinsic atomic orbitals) and frontier levels are ωB97M-V's in SMD. Atoms are numbered by their lines in that point's own structure, and angles are in degrees.", "free_energies": "A free energy adds to each method's energy the zero-point and thermal terms of a rigid rotor and harmonic oscillator, with Grimme's free-rotor entropy for soft modes, at 1 mol/L. Each state is the lowest arrangement that was found for it, with no symmetry number or entropy of conformers, so values are for one bond. Changes of conformer and of hydrogen bonds, the moves of protons away from an intermediate's centre or within the reactants' and products' complexes, and a metal's uptake of water are all taken to be fast.", "barriers_and_rates": "The barrier is the largest rise in free energy along the path, from the separate reactants, their complex, or any intermediate that is reached before that rise's top. B3LYP-D4, with estimated thermal terms, judges which minima off the path are so reached. But where such a minimum seemed deep enough to raise the barrier, and its way in lay within about 30 kJ/mol of that top, ωB97M-V at 25 °C settles it for all methods. Every method's barrier is along the path that is lowest by ωB97M-V, which needn't be its own lowest. Rates are Eyring's, with no tunnelling or recrossing. The continuum is that of pure water at 25 °C at every temperature, which is a rough stand-in for a hot or concentrated bath, and its own entropy is counted in the energy. Bringing molecules together costs a gas's entropy here, so a barrier from the separate reactants probably grows too fast with temperature, by roughly 15 kJ/mol in 100 K, and these rates give no reliable activation energy."}, "known_errors": "These calculations missed their check against measurements, in every method. On 31 measured rates of molecules in water, ωB97M-V's barriers are 13 kJ/mol (17%) off on average, which is over a hundredfold in rate. It orders 49 of 53 clearly different pairs of molecules' rates rightly, but its differences are about as far off as the measured ones are large. Against 19 etch rates of Si, Ge and their compounds, each taken as one site's barrier, it's 27 kJ/mol (30%) off, and orders only 16 of 21 clear pairs rightly, so it doesn't predict selectivities. Its 22 activation energies are 30 kJ/mol (51%) too low on average. No molecule tested an oxidation, fluoride's attack on Si, or any bond of Si or Ge but Si–O, and nothing tested HfO₂, ZrO₂, a low-k film or any III–V compound but AlN. For Si–O bonds, ωB97M-V's barriers are 13 kJ/mol (19%) too high on average for four methylsiloxanes with H₃O⁺ and OH⁻, but 30 (30%) too low against six etch rates of silica. In our own tests, three new searches in place of the one, with an earlier and less thorough way of following them up, moved 102 barriers by 4 kJ/mol (6%) on average, 13 of them by over 10, and by at most 26. Converging and vibrating the structures again in a triple-zeta basis on every atom moved 21 smaller cases' barriers by 1.2 kJ/mol (1.4%) on average, and by at most 4. The forces leave out the grid's response. Adding it, on a finer grid, moved 34 structures' free energies by 0.3 kJ/mol on average (0.4% of a typical barrier), and by at most 3.", "separate_reactants": {"about": "The zero of every level is the cluster alone at 1 mol/L, and the etchant together with its waters at 1 mol/L, each in the continuum.", "cluster": {"centre": "Si2", "centre's_charge": 1.74, "centre's_neighbours": [{"atoms": "Si2–O5", "group": "O(Si), which leaves", "length_ang": 1.662, "bond_order": 0.69, "charge": -1.02, "hydrogen_bonds_accepted": 0}, {"atoms": "Si2–C1", "group": "CH₃", "length_ang": 1.854, "bond_order": 0.81, "charge": -0.94, "angle_from_the_leaving_atom": 108}, {"atoms": "Si2–C3", "group": "CH₃", "length_ang": 1.847, "bond_order": 0.83, "charge": -0.92, "angle_from_the_leaving_atom": 108}, {"atoms": "Si2–O4", "group": "OH", "length_ang": 1.663, "bond_order": 0.75, "charge": -0.91, "hydrogen_bonds_accepted": 0, "angle_from_the_leaving_atom": 109}], "highest_filled_eV": -10.476, "lowest_empty_eV": 0.601}, "etchant_with_its_waters": {"molecules": "H₂PO₄⁻ + 3 H₂O", "highest_filled_eV": -10.132}}, "mechanism": "associative: the centre takes a new group, and the bond breaks afterwards", "lowest_path_found": [{"point": "the reactants' complex", "molecules": "Si₂C₂H₁₀O₅ + H₂PO₄⁻ + 3 H₂O", "free_energy_at_25_C_kJ_per_mol": {"ωB97M-V": -9.8, "PBE0-D3(BJ)": -17.9, "r²SCAN-D4": -20.1, "LC-ωPBE-D3(BJ)": -11.7, "ωB97M-V in C-PCM": -19.1}, "energy_without_thermal_terms_by_ωB97M-V_kJ_per_mol": -75.1, "centre": "Si2", "centre's_charge": 1.73, "centre's_neighbours": [{"atoms": "Si2–O5", "group": "O(Si), which leaves", "length_ang": 1.653, "bond_order": 0.71, "charge": -1.01, "hydrogen_bonds_accepted": 0}, {"atoms": "Si2–C1", "group": "CH₃", "length_ang": 1.852, "bond_order": 0.82, "charge": -0.93, "angle_from_the_leaving_atom": 111}, {"atoms": "Si2–C3", "group": "CH₃", "length_ang": 1.852, "bond_order": 0.82, "charge": -0.93, "angle_from_the_leaving_atom": 107}, {"atoms": "Si2–O4", "group": "OH", "length_ang": 1.667, "bond_order": 0.73, "charge": -0.89, "hydrogen_bonds_accepted": 1, "angle_from_the_leaving_atom": 108}]}, {"point": "saddle 1", "what": "Between the two ends of its descents, Si2–O12 forms and H24 moves from O14 to O4.", "unstable_mode_per_cm": "226i", "that_mode_mostly_changes": ["O14–H24", "O4–H24"], "free_energy_at_25_C_kJ_per_mol": {"ωB97M-V": 81.7, "PBE0-D3(BJ)": 78.3, "r²SCAN-D4": 74.5, "LC-ωPBE-D3(BJ)": 80.4, "ωB97M-V in C-PCM": 85.5}, "energy_without_thermal_terms_by_ωB97M-V_kJ_per_mol": 16.6, "note": "By ωB97M-V, with the thermal terms, it lies under a neighbouring minimum, and so is no barrier from that side.", "centre": "Si2", "centre's_charge": 1.68, "centre's_neighbours": [{"atoms": "Si2–O5", "group": "O(Si), which leaves", "length_ang": 1.729, "bond_order": 0.58, "charge": -1.03, "hydrogen_bonds_accepted": 0}, {"atoms": "Si2–C1", "group": "CH₃", "length_ang": 1.87, "bond_order": 0.81, "charge": -0.9, "angle_from_the_leaving_atom": 99}, {"atoms": "Si2–C3", "group": "CH₃", "length_ang": 1.864, "bond_order": 0.83, "charge": -0.9, "angle_from_the_leaving_atom": 98}, {"atoms": "Si2–O4", "group": "OH₂", "length_ang": 1.747, "bond_order": 0.59, "charge": -0.74, "hydrogen_bonds_accepted": 0, "angle_from_the_leaving_atom": 91}, {"atoms": "Si2–O12", "group": "O(P)", "length_ang": 2.115, "bond_order": 0.3, "charge": -1.05, "hydrogen_bonds_accepted": 0, "angle_from_the_leaving_atom": 171}], "other_changing_bonds": [{"atoms": "O4–H24", "length_ang": 1.111, "bond_order": 0.51}, {"atoms": "O14–H24", "length_ang": 1.325, "bond_order": 0.31}]}, {"point": "intermediate 1", "what": "an adduct", "molecules": "Si₂C₂H₁₂PO₉⁻ + 3 H₂O", "free_energy_at_25_C_kJ_per_mol": {"ωB97M-V": 82.3, "PBE0-D3(BJ)": 80.5, "r²SCAN-D4": 77.2, "LC-ωPBE-D3(BJ)": 81.7, "ωB97M-V in C-PCM": 82.5}, "energy_without_thermal_terms_by_ωB97M-V_kJ_per_mol": 12.4, "centre": "Si2", "centre's_charge": 1.67, "centre's_neighbours": [{"atoms": "Si2–O5", "group": "O(Si), which leaves", "length_ang": 1.758, "bond_order": 0.54, "charge": -1.04, "hydrogen_bonds_accepted": 0}, {"atoms": "Si2–C1", "group": "CH₃", "length_ang": 1.869, "bond_order": 0.82, "charge": -0.9, "angle_from_the_leaving_atom": 95}, {"atoms": "Si2–C3", "group": "CH₃", "length_ang": 1.874, "bond_order": 0.81, "charge": -0.9, "angle_from_the_leaving_atom": 97}, {"atoms": "Si2–O4", "group": "OH₂", "length_ang": 1.784, "bond_order": 0.55, "charge": -0.71, "hydrogen_bonds_accepted": 0, "angle_from_the_leaving_atom": 87}, {"atoms": "Si2–O12", "group": "O(P)", "length_ang": 1.93, "bond_order": 0.41, "charge": -1.02, "hydrogen_bonds_accepted": 0, "angle_from_the_leaving_atom": 169}]}, {"point": "saddle 2", "what": "Between the two ends of its descents, H31 moves from O4 to O15.", "unstable_mode_per_cm": "467i", "that_mode_mostly_changes": ["O15–H31", "O4–H31"], "free_energy_at_25_C_kJ_per_mol": {"ωB97M-V": 93.2, "PBE0-D3(BJ)": 88.4, "r²SCAN-D4": 82.9, "LC-ωPBE-D3(BJ)": 89.4, "ωB97M-V in C-PCM": 97.4}, "energy_without_thermal_terms_by_ωB97M-V_kJ_per_mol": 30.0, "centre": "Si2", "centre's_charge": 1.64, "centre's_neighbours": [{"atoms": "Si2–O5", "group": "O(Si), which leaves", "length_ang": 1.83, "bond_order": 0.48, "charge": -1.03, "hydrogen_bonds_accepted": 1}, {"atoms": "Si2–C1", "group": "CH₃", "length_ang": 1.872, "bond_order": 0.82, "charge": -0.89, "angle_from_the_leaving_atom": 93}, {"atoms": "Si2–C3", "group": "CH₃", "length_ang": 1.872, "bond_order": 0.83, "charge": -0.89, "angle_from_the_leaving_atom": 94}, {"atoms": "Si2–O4", "group": "OH₂", "length_ang": 1.779, "bond_order": 0.57, "charge": -0.75, "hydrogen_bonds_accepted": 1, "angle_from_the_leaving_atom": 85}, {"atoms": "Si2–O12", "group": "O(P)", "length_ang": 1.891, "bond_order": 0.44, "charge": -1.02, "hydrogen_bonds_accepted": 0, "angle_from_the_leaving_atom": 172}], "other_changing_bonds": [{"atoms": "O4–H31", "length_ang": 1.158, "bond_order": 0.47}, {"atoms": "O15–H31", "length_ang": 1.27, "bond_order": 0.37}]}, {"point": "intermediate 2", "what": "an adduct", "molecules": "Si₂C₂H₁₂PO₉⁻ + 3 H₂O", "free_energy_at_25_C_kJ_per_mol": {"ωB97M-V": 70.0, "PBE0-D3(BJ)": 70.7, "r²SCAN-D4": 68.8, "LC-ωPBE-D3(BJ)": 71.4, "ωB97M-V in C-PCM": 64.4}, "energy_without_thermal_terms_by_ωB97M-V_kJ_per_mol": -2.1, "centre": "Si2", "centre's_charge": 1.66, "centre's_neighbours": [{"atoms": "Si2–O5", "group": "O(Si), which leaves", "length_ang": 1.71, "bond_order": 0.65, "charge": -0.99, "hydrogen_bonds_accepted": 1}, {"atoms": "Si2–C1", "group": "CH₃", "length_ang": 1.872, "bond_order": 0.82, "charge": -0.9, "angle_from_the_leaving_atom": 117}, {"atoms": "Si2–C3", "group": "CH₃", "length_ang": 1.874, "bond_order": 0.81, "charge": -0.89, "angle_from_the_leaving_atom": 119}, {"atoms": "Si2–O4", "group": "OH", "length_ang": 1.813, "bond_order": 0.51, "charge": -0.88, "hydrogen_bonds_accepted": 2, "angle_from_the_leaving_atom": 89}, {"atoms": "Si2–O10", "group": "O(P)", "length_ang": 2.011, "bond_order": 0.35, "charge": -1.01, "hydrogen_bonds_accepted": 0, "angle_from_the_leaving_atom": 86}]}, {"point": "saddle 3", "what": "Between the two ends of its descents, Si2–O5 breaks, H32 moves from O13 to O17 and H35 moves from O17 to O5.", "unstable_mode_per_cm": "579i", "that_mode_mostly_changes": ["O13–H32", "O17–H32"], "free_energy_at_25_C_kJ_per_mol": {"ωB97M-V": 90.2, "PBE0-D3(BJ)": 85.4, "r²SCAN-D4": 75.9, "LC-ωPBE-D3(BJ)": 87.5, "ωB97M-V in C-PCM": 86.0}, "energy_without_thermal_terms_by_ωB97M-V_kJ_per_mol": 27.3, "centre": "Si2", "centre's_charge": 1.66, "centre's_neighbours": [{"atoms": "Si2–O5", "group": "O(Si), which leaves", "length_ang": 2.091, "bond_order": 0.32, "charge": -1.01, "hydrogen_bonds_accepted": 1}, {"atoms": "Si2–C1", "group": "CH₃", "length_ang": 1.872, "bond_order": 0.81, "charge": -0.91, "angle_from_the_leaving_atom": 87}, {"atoms": "Si2–C3", "group": "CH₃", "length_ang": 1.871, "bond_order": 0.82, "charge": -0.9, "angle_from_the_leaving_atom": 88}, {"atoms": "Si2–O4", "group": "OH", "length_ang": 1.779, "bond_order": 0.55, "charge": -0.9, "hydrogen_bonds_accepted": 1, "angle_from_the_leaving_atom": 171}, {"atoms": "Si2–O14", "group": "O(P)", "length_ang": 1.701, "bond_order": 0.63, "charge": -0.96, "hydrogen_bonds_accepted": 0, "angle_from_the_leaving_atom": 84}], "other_changing_bonds": [{"atoms": "O5–H35", "length_ang": 1.439, "bond_order": 0.24}, {"atoms": "O13–H32", "length_ang": 1.261, "bond_order": 0.37}, {"atoms": "O17–H32", "length_ang": 1.159, "bond_order": 0.46}, {"atoms": "O17–H35", "length_ang": 1.065, "bond_order": 0.59}]}, {"point": "the products' complex", "molecules": "SiC₂H₈PO₅⁻ + SiH₄O₄ + 3 H₂O", "free_energy_at_25_C_kJ_per_mol": {"ωB97M-V": -1.0, "PBE0-D3(BJ)": -6.7, "r²SCAN-D4": -8.6, "LC-ωPBE-D3(BJ)": -2.1, "ωB97M-V in C-PCM": -7.1}, "energy_without_thermal_terms_by_ωB97M-V_kJ_per_mol": -67.6, "centre": "Si2", "centre's_charge": 1.71, "centre's_neighbours": [{"atoms": "Si2–O5", "group": "OH(Si), which leaves", "length_ang": 6.77, "bond_order": 0, "charge": -0.92, "hydrogen_bonds_accepted": 0}, {"atoms": "Si2–C1", "group": "CH₃", "length_ang": 1.849, "bond_order": 0.82, "charge": -0.93}, {"atoms": "Si2–C3", "group": "CH₃", "length_ang": 1.845, "bond_order": 0.84, "charge": -0.92}, {"atoms": "Si2–O4", "group": "OH", "length_ang": 1.66, "bond_order": 0.76, "charge": -0.9, "hydrogen_bonds_accepted": 1}, {"atoms": "Si2–O10", "group": "O(P)", "length_ang": 1.681, "bond_order": 0.66, "charge": -0.98, "hydrogen_bonds_accepted": 0}]}], "barrier": {"at_25_C_kJ_per_mol": {"ωB97M-V": 103.0, "PBE0-D3(BJ)": 106.3, "r²SCAN-D4": 103.0, "LC-ωPBE-D3(BJ)": 101.2, "ωB97M-V in C-PCM": 116.6}, "range_over_the_methods_kJ_per_mol": 15.4, "that_range_as_percent_of_ωB97M-V's_barrier": 15, "by_ωB97M-V_it_runs": "from the reactants' complex to saddle 2", "its_parts_by_ωB97M-V_kJ_per_mol": {"energy_in_a_vacuum": 142.4, "the_continuum": -37.3, "zero_point_energy": -5.5, "thermal_enthalpy": -2.3, "minus_T_times_entropy": 5.7}, "the_same_rise_by_the_structures'_B3LYP-D4_kJ_per_mol": 117.2}, "rates": [{"celsius": 25, "barrier_by_ωB97M-V_kJ_per_mol": 103.0, "log10_of_the_rate_per_second_with_1_mol_per_L_of_etchant": {"ωB97M-V": -5.2, "PBE0-D3(BJ)": -5.8, "r²SCAN-D4": -5.2, "LC-ωPBE-D3(BJ)": -4.9, "ωB97M-V in C-PCM": -7.6}, "log10_of_the_dilute_rate_constant_from_the_separate_reactants_by_ωB97M-V_L_per_mol_s": -3.5}, {"celsius": 80, "barrier_by_ωB97M-V_kJ_per_mol": 104.9, "log10_of_the_rate_per_second_with_1_mol_per_L_of_etchant": {"ωB97M-V": -2.7, "PBE0-D3(BJ)": -3.0, "r²SCAN-D4": -2.5, "LC-ωPBE-D3(BJ)": -2.2, "ωB97M-V in C-PCM": -4.5}}, {"celsius": 160, "barrier_by_ωB97M-V_kJ_per_mol": 122.1, "log10_of_the_rate_per_second_with_1_mol_per_L_of_etchant": {"ωB97M-V": -1.8, "PBE0-D3(BJ)": -1.2, "r²SCAN-D4": -0.5, "LC-ωPBE-D3(BJ)": -1.3, "ωB97M-V in C-PCM": -2.3}}], "net_reaction": {"about": "That bond's reaction with the neutral reagent, between separate molecules in the continuum with no explicit water, each at 1 mol/L but for water, which is pure. Against eight measured equilibria, ωB97M-V's net reactions are 28 kJ/mol (109%) too favourable for the four in which HF replaces a borate's OH, and 6 (47%) off on average for the rest.", "smiles": "C[Si](C)(O)O[Si](O)(O)O + O=P(O)(O)O >> C[Si](C)(O)OP(=O)(O)O + O[Si](O)(O)O", "free_energy_at_25_C_kJ_per_mol": {"ωB97M-V": 1.5, "PBE0-D3(BJ)": 0.1, "r²SCAN-D4": 1.4, "LC-ωPBE-D3(BJ)": 1.0, "CCSD(T)": 1.8, "ωB97M-V in C-PCM": 0.8}, "energy_without_thermal_terms_by_ωB97M-V_kJ_per_mol": 0.3}, "other_saddles_or_held_points": {"about": "These are the structures' own B3LYP-D4 energies, with no thermal terms, above the reactants' complex. None is on the paths above.", "list": [{"between": ["the reactants' complex", "the products' complex"], "is_a_saddle": true, "energy_kJ_per_mol": 126.2, "changing_bonds_ang": ["Si–O 1.82", "Si–O 1.94", "O–H 1.69"]}]}, "starts_in_the_search": 9792, "series": ["Si–OSi(OH)₃, with OH or CH₃ on the centre, in which what changes is the number of CH₃ groups on the centre", "Si(CH₃)₂(OH)–OSi(OH)₃ with each etchant"], "structures_ang": {"the separate cluster": ["C -1.664 -0.910 -0.909", "Si -0.619 0.606 -0.690", "C -1.565 2.160 -0.373", "O 0.305 0.890 -2.043", "O 0.395 0.354 0.603", "Si 1.507 -0.629 1.241", "O 2.717 0.199 1.962", "O 0.925 -1.511 2.490", "O 2.026 -1.560 -0.007", "H -2.238 -1.118 0.008", "H -1.037 -1.790 -1.127", "H -2.376 -0.781 -1.740", "H -0.884 3.019 -0.255", "H -2.253 2.375 -1.207", "H -2.163 2.066 0.548", "H 0.799 0.147 -2.421", "H 3.251 0.804 1.426", "H 0.165 -2.091 2.334", "H 2.707 -2.229 0.160"], "the reactants' complex": ["C -2.591 0.362 0.386", "Si -1.902 -1.334 0.109", "C -3.146 -2.697 0.273", "O -0.679 -1.523 1.225", "O -1.237 -1.457 -1.400", "Si -0.264 -0.805 -2.527", "O 1.249 -1.415 -2.417", "O -0.911 -1.253 -3.964", "O -0.251 0.825 -2.425", "O 1.203 1.597 -0.359", "P 2.004 0.651 0.512", "O 1.159 0.291 1.819", "O 2.478 -0.609 -0.172", "O 3.268 1.386 1.121", "O 1.494 -3.001 0.723", "O 0.287 3.813 0.867", "O 2.708 3.755 2.115", "H -3.380 0.587 -0.349", "H -1.800 1.123 0.289", "H -3.027 0.444 1.395", "H -3.948 -2.585 -0.474", "H -2.672 -3.680 0.124", "H -3.605 -2.685 1.275", "H 0.014 -2.217 1.051", "H 1.771 -1.127 -1.620", "H -0.455 -0.982 -4.773", "H 0.289 1.186 -1.666", "H 0.394 -0.330 1.633", "H 3.076 2.293 1.525", "H 1.431 -3.579 -0.052", "H 1.935 -2.178 0.394", "H 0.556 3.009 0.350", "H 0.173 4.515 0.209", "H 2.576 3.722 3.075", "H 1.804 3.898 1.730"], "saddle 1": ["C 0.616 -1.254 1.322", "Si 1.382 0.052 0.224", "C 3.221 0.349 0.147", "O 0.345 1.359 -0.292", "O 1.209 -0.729 -1.309", "Si 0.396 -1.750 -2.236", "O -1.017 -2.255 -1.596", "O 1.289 -3.081 -2.604", "O 0.019 -1.037 -3.681", "O 0.906 3.277 3.438", "P 0.407 2.091 2.675", "O 1.478 1.264 1.955", "O -0.292 1.141 3.799", "O -0.699 2.411 1.625", "O -2.844 0.735 1.549", "O -1.234 1.237 -2.360", "O -2.863 -0.389 -0.895", "H 0.665 -2.251 0.861", "H 1.106 -1.291 2.305", "H -0.448 -1.017 1.490", "H 3.701 -0.311 -0.590", "H 3.417 1.394 -0.148", "H 3.690 0.196 1.130", "H -0.202 1.907 0.505", "H -1.686 -1.591 -1.292", "H 1.783 -3.508 -1.889", "H 0.751 -0.709 -4.226", "H -1.966 0.726 -1.936", "H -0.629 0.305 3.438", "H -2.074 1.358 1.613", "H -0.213 1.276 -1.135", "H -0.875 0.633 -3.040", "H -2.681 0.069 2.234", "H -3.784 -0.608 -1.103", "H -2.871 0.000 0.024"], "intermediate 1": ["C 3.258 0.298 0.031", "Si 1.417 0.088 0.278", "C 0.682 -1.261 1.352", "O 0.343 1.387 -0.306", "O 1.143 -0.689 -1.275", "Si 0.353 -1.787 -2.115", "O -1.013 -2.363 -1.425", "O 1.208 -3.167 -2.388", "O 0.003 -1.025 -3.552", "O 1.248 3.214 3.390", "P 0.579 2.093 2.659", "O 1.562 1.242 1.818", "O -0.016 1.127 3.825", "O -0.598 2.478 1.745", "O -2.661 0.721 1.666", "O -1.278 1.186 -2.306", "O -2.835 -0.445 -0.759", "H 3.671 -0.488 -0.618", "H 3.448 1.270 -0.456", "H 3.800 0.302 0.988", "H 0.775 -2.255 0.892", "H 1.152 -1.282 2.345", "H -0.394 -1.064 1.501", "H -0.134 1.940 0.429", "H -1.695 -1.705 -1.142", "H 2.102 -3.078 -2.748", "H -0.478 -1.531 -4.224", "H -1.990 0.667 -1.857", "H -0.533 0.379 3.480", "H -1.936 1.398 1.713", "H -0.252 1.274 -1.128", "H -0.897 0.563 -2.960", "H -3.467 1.194 1.921", "H -2.797 -0.024 0.144", "H -3.767 -0.656 -0.917"], "saddle 2": ["C 1.979 0.477 -0.098", "Si 0.573 -0.621 0.466", "C 0.828 -2.320 1.209", "O -1.096 -0.012 0.380", "O 0.267 -1.253 -1.224", "Si -0.758 -2.352 -1.812", "O -0.981 -2.173 -3.430", "O -2.189 -2.247 -0.997", "O -0.224 -3.905 -1.759", "O 0.533 2.684 2.547", "P -0.080 1.345 2.871", "O 0.649 0.154 2.189", "O 0.179 1.148 4.458", "O -1.571 1.219 2.580", "O -1.404 1.770 -1.237", "O -0.339 3.739 0.218", "O 0.348 0.825 -3.051", "H 2.446 0.124 -1.029", "H 1.598 1.497 -0.274", "H 2.747 0.553 0.686", "H -0.154 -2.793 1.389", "H 1.388 -2.974 0.523", "H 1.355 -2.278 2.172", "H -1.443 0.414 1.240", "H -1.258 -1.306 -3.760", "H -2.212 -1.487 -0.385", "H -0.053 -4.292 -0.889", "H 0.005 3.357 1.073", "H -0.186 0.318 4.806", "H -0.780 1.563 -1.985", "H -1.273 0.800 -0.426", "H 0.433 4.137 -0.211", "H -1.002 2.545 -0.742", "H 1.195 1.296 -3.045", "H 0.477 0.051 -2.451"], "intermediate 2": ["C 0.995 -0.960 -2.667", "Si 0.172 -0.001 -1.285", "C -1.195 1.246 -1.581", "O 1.503 1.211 -1.065", "O 0.466 -0.548 0.308", "Si 1.153 0.117 1.633", "O 2.691 -0.383 1.810", "O 0.316 -0.305 2.977", "O 0.990 1.754 1.539", "O -1.276 -1.395 -1.356", "P -2.014 -2.328 -0.407", "O -0.938 -2.806 0.686", "O -3.116 -1.520 0.406", "O -2.671 -3.512 -1.026", "O -1.661 2.710 1.718", "O -2.425 0.119 2.316", "O 3.883 0.063 -0.567", "H 1.787 -0.379 -3.162", "H 1.456 -1.868 -2.244", "H 0.265 -1.288 -3.422", "H -0.823 2.276 -1.691", "H -1.900 1.222 -0.735", "H -1.769 0.977 -2.481", "H 1.561 1.857 -1.782", "H 3.254 -0.314 0.991", "H 0.545 -1.120 3.447", "H 1.203 2.023 0.614", "H -0.239 -2.108 0.730", "H -2.789 -0.854 1.096", "H -0.712 2.460 1.660", "H -1.900 2.965 0.814", "H -1.556 -0.154 2.673", "H -2.280 1.062 2.059", "H 3.976 -0.726 -1.121", "H 3.048 0.507 -0.883"], "saddle 3": ["C 0.346 -1.376 2.215", "Si 0.191 0.344 1.494", "C -1.084 1.541 2.160", "O 1.619 1.024 2.310", "O -1.304 -0.435 0.257", "Si -2.351 0.302 -0.726", "O -1.686 1.634 -1.439", "O -2.901 -0.741 -1.874", "O -3.743 0.789 0.009", "O 0.708 0.673 -2.476", "P 1.518 0.184 -1.305", "O 2.978 0.788 -1.396", "O 1.640 -1.341 -1.208", "O 0.942 0.760 0.026", "O -0.912 -1.134 -3.706", "O 3.944 0.904 1.029", "O -0.381 -2.551 -0.677", "H 1.127 -1.938 1.677", "H -0.585 -1.956 2.170", "H 0.670 -1.305 3.266", "H -1.326 2.306 1.404", "H -0.716 2.066 3.054", "H -2.017 1.020 2.422", "H 1.610 0.937 3.273", "H -0.805 1.458 -1.844", "H -2.255 -0.939 -2.597", "H -3.666 1.272 0.843", "H 3.430 0.846 -0.488", "H -1.118 -0.809 -4.595", "H 4.428 1.723 1.214", "H -0.262 -0.484 -3.335", "H 0.606 -2.027 -0.983", "H 3.097 0.965 1.566", "H -0.857 -2.787 -1.490", "H -0.885 -1.714 -0.251"], "the products' complex": ["C -2.138 0.271 0.754", "Si -1.389 1.253 -0.622", "C -1.773 3.058 -0.594", "O -1.839 0.658 -2.104", "O 1.119 -3.163 3.854", "Si 1.104 -2.026 2.673", "O 0.181 -2.588 1.444", "O 2.633 -1.735 2.158", "O 0.466 -0.699 3.381", "O 0.284 1.138 -0.514", "P 1.409 0.043 -0.757", "O 0.773 -1.326 -0.838", "O 2.059 0.448 -2.148", "O 2.468 0.210 0.302", "O 0.216 0.984 -3.964", "O -1.428 -1.998 -2.229", "O 1.569 1.607 2.480", "H -1.880 -0.795 0.667", "H -3.236 0.367 0.743", "H -1.769 0.633 1.727", "H -2.861 3.222 -0.650", "H -1.300 3.572 -1.446", "H -1.402 3.517 0.336", "H -1.822 -0.332 -2.207", "H 0.344 -2.153 0.563", "H 2.696 -1.049 1.441", "H 0.843 0.181 3.115", "H 1.234 -4.089 3.593", "H 1.393 0.607 -2.887", "H 0.115 0.302 -4.645", "H -0.597 0.916 -3.409", "H -1.202 -2.287 -3.126", "H -0.559 -1.844 -1.776", "H 1.967 1.214 1.665", "H 2.322 1.884 3.023"]}, "run_times": ["search by a learned potential (OrbMol-v2) plus a model of solvation (35 atoms): 1,423 s on 32 vCPUs (AMD EPYC).", "convergence of saddles, with the descents to their ends, by B3LYP-D4 in C-PCM water, in PySCF, 5 runs (35 atoms): 676 to 3,487 s each on 16 vCPUs (AMD EPYC, Intel Xeon).", "relaxation of the lowest candidates by B3LYP-D4 in C-PCM water, in PySCF, 4 runs (35 atoms): 720 to 795 s each on 16 vCPUs (AMD EPYC).", "vibrations by B3LYP-D4 in C-PCM water, in PySCF, 7 runs (35 atoms): 1,270 to 2,333 s each on 32 vCPUs (AMD EPYC, Intel Xeon).", "def2-TZVPD single points in PySCF, in four functionals in SMD water, and in ωB97M-V also in C-PCM and a vacuum, 8 runs (35 atoms): 1,346 to 2,324 s each on 8 vCPUs (AMD EPYC, Intel Xeon).", "search by a learned potential (OrbMol-v2) plus a model of solvation, 3 runs (16 to 19 atoms): 205 to 438 s each on 16 vCPUs (AMD EPYC).", "relaxation of the lowest candidates by B3LYP-D4 in C-PCM water, in PySCF, 2 runs (18 to 19 atoms): 246 to 268 s each on 8 vCPUs (AMD EPYC).", "vibrations by B3LYP-D4 in C-PCM water, in PySCF, 3 runs (16 to 19 atoms): 207 to 309 s each on 16 vCPUs (AMD EPYC, Intel Xeon).", "relaxation of the lowest candidates by B3LYP-D4 in C-PCM water, in PySCF, 3 runs (8 to 16 atoms): 57 to 199 s each on 4 vCPUs (AMD EPYC).", "search by a learned potential (OrbMol-v2) plus a model of solvation, 2 runs (8 to 9 atoms): 161 to 208 s each on 4 vCPUs (AMD EPYC).", "vibrations by B3LYP-D4 in C-PCM water, in PySCF, 2 runs (8 to 9 atoms): 62 to 79 s each on 4 vCPUs (AMD EPYC).", "def2-TZVPD single points in PySCF, in four functionals in SMD water, and in ωB97M-V also in C-PCM and a vacuum, 5 runs (8 to 19 atoms): 118 to 673 s each on 4 vCPUs (AMD EPYC, Intel Xeon)."]}